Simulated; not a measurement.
{"formula": "La2GaSn", "space_group": "Amm2", "property": "Mössbauer parameters", "of": {"nucleus": "119Sn"}, "method": {"name": "r²SCAN", "program": "dft", "known_error": "In our tests its isomer shifts missed 27 measured ones by 0.12 mm/s on average, and its splittings were typically a quarter off, and too large for tin(II)."}, "notes": ["The parameters are for atoms at rest. Velocities are for the γ ray of 23.87 keV. The splitting has the sign of eQVzz, for the excited level's tabulated quadrupole moment Q of −132 mb (Stone, IAEA, INDC(NDS)-0833, 2021).", "The hyperfine field rests on the calculated magnetic order, leaves out its orbital and dipolar parts, and isn't given as a value. At Sb in Pd₂MnSb it was 15% too large (Phys. Rev. C 13, OSTI 7362589).", "The isomer shift is against CaSnO₃ or SnO₂, from the density at the nucleus by a straight line that is fitted to the measured shifts of 27 sites. How well it ranks similar crystals hasn't been tested.", "Spin–orbit coupling is left out, which can move the gradients at and beside Sn. In our tests it moved some heavy elements' by next to nothing, and Bi's in Bi₂Se₃ by over half.", "The gradients are those of the magnetic state, whose order, uneven filling of the orbitals or slight distortion can give a site a gradient or an asymmetry that the structure's symmetry forbids.", "The remaining notes are on the crystal's structure and ground state.", "r²SCAN can give a metal moments that are too large, or that the real one lacks, and can choose the wrong order."], "caution": "The crystal's structure or ground state is in some doubt; see the notes after the results.", "values": {"sites": {"Sn": {"isomer_shift_mm_per_s": 1.86, "quadrupole_splitting_mm_per_s": 0.91, "Vzz_1e21_V_per_m2": -10.1, "asymmetry": 0.75, "Vzz_axis": "along b", "contact_hyperfine_field_T": null}}}, "structure": {"cell": {"a": 4.358, "b": 4.716, "c": 11.815}, "sites": [["La", "2a", 0, 0, 0], ["La", "2b", 0.5, 0, 0.2829], ["Ga", "2a", 0, 0, 0.7219], ["Sn", "2b", 0.5, 0, 0.5725]], "relaxed_in": "r²SCAN", "starting_structure": "a calculated one, made by putting other elements into a structure from the Materials Project or the Crystallography Open Database and relaxing it with the learned potential PET-OMat"}, "ground_state": {"method": "r²SCAN", "program": "dft", "energy_above_hull_meV_per_atom": 29, "magnetic_order": "ferromagnetic", "kind_of_order_is_decided_in_this_method": false}, "notes_on_the_results": {"notes": ["At Sn the calculation gives a contact hyperfine field of −5.1 T, counted as positive along the crystal's net spin moment.", "By Löwdin's projections, Sn's valence shell holds 1.29 s and 2.97 p electrons, of which the p orbital along the axis of Vzz holds 1.08 electrons, and the two across it 0.94 each on average. These counts move charge from anions to cations, so they compare only between sites with like neighbours, and to about 0.03 electron. In our tests an imbalance of under 0.2 electron followed the gradient poorly. In a few test crystals an s electron was worth about +3.6 mm/s of shift, and a p electron −0.4.", "The remaining notes are on the crystal's structure and ground state.", "The magnetic order is undecided, since the lowest states are too close to rank with confidence."]}, "run_times": {"this_property": ["r²SCAN single point with electric field gradients, 2 runs (4 atoms, spin-polarised): 85 s (3,234 k-points) and 3.0 min (8,320 k-points) on 16 vCPUs (AMD EPYC).", "r²SCAN single point (4 atoms, 1,760 k-points, spin-polarised): 70 s on 16 vCPUs (AMD EPYC).", "Together these used 89 vCPU-minutes."]}}